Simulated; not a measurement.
{"property": "capture of carriers at a defect's level", "host": "4H-SiC", "formula": "SiC", "space_group": "P6_3mc", "defect": "O on a site of C next to P on a site of C", "symbol": "O_C–P_C", "level": "(+2/+1)", "lies_on": "the hexagonal site of C and the quasi-cubic site of C", "method": "Every value is calculated by DFT, and not measured, in our plane-wave PAW DFT code. Each is under its method's name: the screened hybrid HSE06; DD-r²SCAN, which is r²SCAN with a share of 1/ε∞ = 0.151 of unscreened exact exchange; the middle-range hybrid HISS; or plain r²SCAN, whose gap is too narrow. The cell has 160 sites, on r²SCAN's lattice, with a shifted 2×2×2 k-mesh and smooth cutoffs centred on 510 eV (HSE06 and HISS) and 540 eV (DD-r²SCAN and r²SCAN). Each charge's start came from a search of many sites, shapes and spins in r²SCAN and HSE06, on an earlier build. HSE06 relaxed those starts. To find two states that a downhill path joins, one charge's structure is then given the other charge and relaxed. Each method relaxed both states at those spins, and followed each along the line through the minima, with closed shells kept unpolarised. Lower electronic states were searched for at both minima's structures, and not at the other points. The points take a looser SCF tolerance than the default, which moved a test's energy by under 0.2 meV. Where the carrier leaves its orbital on the defect, the difference of the two curves is extended as a straight line. Levels have Kumagai and Oba's correction (Phys. Rev. B 89, 195205), and count from that method's own band edges. The ions beyond the cell are added, as a second vibration that a point charge displaces, to the relaxation energies, Huang–Rhys factors, light, barriers and cross-sections. Cross-sections follow Alkauskas, Yan and Van de Walle (Phys. Rev. B 90, 075202), on each method's anharmonic curves. All take HSE06's electron–phonon coupling with the bands within 26 meV of the edge, uncorrected for the cell's charge, and a point charge's Sommerfeld factor at HSE06's harmonic mean mass. That analysis is by our own code. There is no spin–orbit coupling, dispersion term, vibrational entropy or narrowing of the gap by vibrations.", "lab_check": {"result": "This kind missed most of the marks that were set before it was compared with measurements. Only its levels passed. The figures are HSE06's, mostly for Si, Ge and GaN, and no gate oxide or silicon nitride was checked.", "levels": "Passed in HSE06 and DD-r²SCAN, and missed in the other two. 55 of 57 were found, and missed by 0.13 eV on average (10% of the gap), and by up to 0.67. DD-r²SCAN's missed by 0.13, HISS's by 0.18 and r²SCAN's by 0.28. Differences within a host missed by 0.14 eV, which is 90% of their mean size, though those over 0.2 eV had the right sign in 93% of pairs. The only three in oxides (Ga₂O₃ and ZnO) were all about 0.4 eV too shallow (34 to 71% of their depth). HSE06's gaps of GaN and AlN are 8% too narrow, and the other hybrids' 5 to 16% too wide. Oxides' gaps may be further off.", "relaxation_energies": "Missed. 20 were too large by 0.17 eV on average (53% of the measured mean), as an offset and not a factor, and the other hybrids' were larger still. In GaN about 0.07 eV of that comes from how the measured ones are defined. Changes within a host were good to 28%, and those over 0.1 eV had the right sign in 96% of pairs. Ten phonon energies were 37% too low, largely as they leave out the ions beyond the cell.", "light": "Missed. All 16 energies were too low, by 0.45 eV on average (17%; DD-r²SCAN's missed by 12% and HISS's by 11%) and by up to 1.3 in ZnO, though changes over 0.2 eV within a host all had the right sign. Ten widths in GaN were within 11% on average, but their order was unreliable.", "cross_sections": "Missed badly. 30 of 44 got a value. The 16 that release under three times their relaxation energy were off by a median factor of 10, and by up to 10⁵. The other 14 were off by a median factor of about 6,000, and by up to 10¹⁰ or more, nearly all too low, as were all 7 at attractive centres.", "barriers": "Missed. The cross-sections' own had a value for only 11, which missed by 0.02 eV on average, or as much as their size. Of the 16 classical barriers on the curves, 8 were under 0.1 eV, and the rest were 0.12 to 2.3 eV. So a high barrier or a small cross-section here doesn't show that the real capture is slow."}, "known_error": "A random sample, of 69 levels of 25 defects, was repeated in HSE06 in a cell about twice as large, at one k-point. In gaps over 2 eV the levels moved by 0.3% of the gap on average, the relaxation energies by 1.5% of their mean and the barriers by 5% of theirs. In narrower gaps those were 1.3%, 7% and 27%, the last mostly in a few cases. Cross-sections typically moved under twofold, but at worst by over 10⁵ (in Ge). By the later, fuller set of those repeats, about one in nine distances between the minima, and one in seven Huang–Rhys factors, moved by 10% or more. Searching 26 crossings in all coordinates changed their barriers by about 20% of their mean, and lowered 5 by over 0.1 eV. In a small cell, VASP's HSE06 repeated 172 sums of the two relaxation energies to 0.3% of their mean in the wider gaps, and to 0.5% in the narrower. In one more it ended in another electronic state, and was 55% higher. A barrier that rests on an extended curve is rough. Searching 61 defects again, with three times the random moves, found a lower state at 7 of their 183 stable charges (4%).", "definitions": "Q is the mass-weighted distance along the straight line from the higher charge's minimum (x = 0) to the lower's (x = 1). A charge's relaxation energy is its energy at the other's structure above its own minimum. Its phonon energy is from the cell's curvature along Q about that minimum, and its Huang–Rhys factor counts the phonons in its relaxation. A barrier on the curves is the least classical energy at which the two states meet, with the carrier at its band's edge. Tunnelling or a crossing off the line can make a real activation energy far lower, and a repulsive centre's field adds to it. Marcus's is (released − λ)²/4λ, for the mean relaxation energy λ, where the two are within twofold. A capture is inverted if it releases more than the final charge's relaxation energy. Light's energies are vertical ones, between the level and that band's edge. They're given where they lie in the gap and both charges keep the carrier on the defect, and don't show that it glows. A width is at half height, for a Gaussian. It takes one vibration along the line for all those in the cell, and so is narrower than they would give wherever soft and stiff ones both take part. A cross-section is for direct capture by many phonons alone, into one final structure, and is the coefficient over √(3kT/m), with the density-of-states mass. It leaves out capture through excited or hydrogen-like states, other vibrations, Auger capture and light, so a real one can be far larger. The carrier is taken to be in its band, though many oxides trap holes by themselves. A host's atom between the sites, with an empty site beside it, has sometimes just swung aside by about 1 Å, with its bonds whole. A small v is a vacancy.", "notes_with_values_in_HSE06_unless_they_name_another_method": ["Some of these results are doubtful; see the notes after them."], "band_gap_eV": {"HSE06": 3.14, "DD-r²SCAN": 3.5, "HISS": 3.68, "r²SCAN": 2.61}, "level_above_valence_band_eV": {"HSE06": 2.03, "DD-r²SCAN": 2.26, "HISS": 2.46, "r²SCAN": 1.69}, "distance_between_the_minima_u½Å": {"HSE06": 1.42, "DD-r²SCAN": 1.38, "HISS": 1.39, "r²SCAN": 1.34}, "longest_move_of_an_atom_Å": {"HSE06": 0.24, "DD-r²SCAN": 0.23, "HISS": 0.23, "r²SCAN": 0.23}, "part_of_each_relaxation_energy_from_ions_beyond_the_cell_eV": 0.09, "states": [{"charge": 2, "net_spin_μB": 1, "structure_in_HSE06": "One O lies 0.52 Å from a 4-fold site of C, with 3 Si at 1.75 to 1.84 Å. One P lies on a 4-fold site of C, with 4 Si at 2.15 to 2.20 Å. Those two atoms are 3.23 Å apart.", "relaxation_energy_eV": {"HSE06": 0.57, "DD-r²SCAN": 0.59, "HISS": 0.64, "r²SCAN": 0.51}, "phonon_energy_meV": {"HSE06": 42, "DD-r²SCAN": 44, "HISS": 46, "r²SCAN": 42}, "Huang_Rhys_factor": {"HSE06": 12.0, "DD-r²SCAN": 12.0, "HISS": 13.0, "r²SCAN": 11.0}}, {"charge": 1, "net_spin_μB": 0, "structure_in_HSE06": "One O lies 0.77 Å from a 4-fold site of C, with 3 Si at 1.70 to 1.82 Å. One P lies on a 4-fold site of C, with 4 Si at 2.15 to 2.19 Å. Those two atoms are 3.30 Å apart.", "relaxation_energy_eV": {"HSE06": 0.37, "DD-r²SCAN": 0.39, "HISS": 0.44, "r²SCAN": 0.32}, "phonon_energy_meV": {"HSE06": 39, "DD-r²SCAN": 41, "HISS": 44, "r²SCAN": 37}, "Huang_Rhys_factor": {"HSE06": 8.0, "DD-r²SCAN": 8.1, "HISS": 8.7, "r²SCAN": 6.9}}], "electron_capture": {"reaction": "O_C–P_C(+2) + e⁻ → O_C–P_C(+1)", "centre": "attractive", "energy_released_eV": {"HSE06": 1.11, "DD-r²SCAN": 1.24, "HISS": 1.22, "r²SCAN": 0.92}, "barrier_on_the_curves_eV": {"HSE06": "not found, as the level stops moving", "DD-r²SCAN": "not found, as the level stops moving", "HISS": "not found, as the level stops moving", "r²SCAN": "not found, as the level stops moving"}, "Marcus's_barrier_eV": {"HSE06": 0.22, "DD-r²SCAN": 0.29, "HISS": 0.22, "r²SCAN": 0.15}, "emitted_light_eV": {"HSE06": 0.74, "DD-r²SCAN": 0.85, "HISS": 0.79, "r²SCAN": 0.6}, "its_width_at_0_K_eV": {"HSE06": 0.3, "DD-r²SCAN": 0.31, "HISS": 0.32, "r²SCAN": 0.29}, "absorbed_light_that_frees_the_carrier_eV": {"HSE06": 1.68, "DD-r²SCAN": 1.83, "HISS": 1.86, "r²SCAN": 1.43}, "no_cross_section": "The curves give none."}, "hole_capture": {"reaction": "O_C–P_C(+1) + h⁺ → O_C–P_C(+2)", "centre": "repulsive", "energy_released_eV": {"HSE06": 2.03, "DD-r²SCAN": 2.26, "HISS": 2.46, "r²SCAN": 1.69}, "Marcus's_barrier_eV": {"HSE06": 1.29, "DD-r²SCAN": 1.6, "HISS": 1.72, "r²SCAN": 0.98}, "emitted_light_eV": {"HSE06": 1.46, "DD-r²SCAN": 1.67, "HISS": 1.82, "r²SCAN": 1.18}, "its_width_at_0_K_eV": {"HSE06": 0.46, "DD-r²SCAN": 0.47, "HISS": 0.49, "r²SCAN": 0.44}, "absorbed_light_that_frees_the_carrier_eV": {"HSE06": 2.4, "DD-r²SCAN": 2.65, "HISS": 2.9, "r²SCAN": 2.01}, "doubts_on_the_cross_section": "In HSE06 the capture releases over three times its relaxation energy, where one vibration gives far too little, and other routes usually take over.", "direct_multiphonon_cross_section_at_300_K_cm²": {"HSE06": 1e-23, "DD-r²SCAN": "under 1e-24", "HISS": "under 1e-24", "r²SCAN": 4.5e-22}, "in_HSE06": {"coupling_eV_per_u½Å": 0.016, "coupling_taken_at": "O_C–P_C(+2)", "Sommerfeld_factor_at_300_K": 0.0028, "coefficient_at_300_K_cm³_per_s": 9.5e-17, "cross_section_cm²": {"150 K": "under 1e-24", "450 K": 1.6e-22}, "its_activation_energy_near_300_K_eV": 0.16}}, "agreement_between_methods": {"the_level_lies": {"in the gap's upper half": "HSE06, DD-r²SCAN, HISS and r²SCAN"}, "the_electron's_capture_is": {"inverted": "HSE06, DD-r²SCAN, HISS and r²SCAN"}, "the_hole's_capture_is": {"inverted": "HSE06, DD-r²SCAN, HISS and r²SCAN"}, "range_of_λ_among_the_hybrids_as_percent_of_its_mean": 13}, "atoms_in_HSE06": {"orbital_that_takes_the_carrier": "By Löwdin's projections at x = 0.5 and one k-point, which can make like atoms differ, it has 50% on Si7 (mostly p) and 6% on O1 (mostly s), and 8% on the half of the atoms that is furthest from the defect.", "bonds_and_near_distances_that_change_most_Å_from_+2_to_+1": ["Si7–C1 1.868 → 1.926", "C2–Si7 1.867 → 1.926", "Si1–O1 1.751 → 1.702", "Si7–C3 1.859 → 1.901", "Si8–C3 1.884 → 1.849", "Si3–O1 1.844 → 1.817"], "columns": "atom | place at x = 0, in Å from the defect's middle | move to x = 1, in Å | moments at x = 0 and 1, in μB | Bader charges likewise", "nearest_atoms": ["O1 | 0.97 0.56 1.16 | 0.19 0.11 -0.11 | 0.08 0.00 | -1.75 -1.79", "P1 | -0.97 -0.56 -1.16 | 0.01 0.01 0.02 | 0.02 0.00 | -2.11 -2.13", "Si1 | 0.82 0.47 -0.58 | 0.02 0.01 -0.03 | 0.03 0.00 | 2.89 2.90", "Si2 | 0.60 2.19 1.93 | -0.01 -0.03 -0.01 | 0.02 0.00 | 2.92 2.89", "Si3 | 2.20 -0.58 1.93 | -0.03 0.01 -0.01 | 0.02 0.00 | 2.92 2.89", "Si4 | -2.77 0.43 -0.51 | 0.00 0.00 0.02 | 0.01 0.00 | 2.81 2.81", "Si5 | -1.01 -2.61 -0.51 | 0.00 0.00 0.02 | 0.01 0.00 | 2.81 2.80", "Si6 | -0.99 -0.57 -3.36 | 0.00 0.00 0.02 | 0.00 0.00 | 2.81 2.80", "Si7 | -1.22 -0.71 1.99 | 0.14 0.08 -0.03 | 0.40 0.00 | 2.28 1.81", "C1 | -1.04 -2.45 1.34 | -0.01 0.00 0.01 | 0.04 0.00 | -2.87 -2.86", "C2 | -2.64 0.32 1.34 | -0.01 -0.01 0.01 | 0.04 0.00 | -2.87 -2.86", "C3 | -1.04 -0.60 3.83 | -0.02 -0.01 0.02 | 0.04 0.00 | -2.87 -2.89", "Si8 | -2.58 -1.49 4.46 | 0.00 0.00 0.00 | 0.03 0.00 | 2.86 2.87"]}, "curves_in_HSE06": {"columns": "x | Q in u½Å | the cell's energy in eV above its own minimum, of O_C–P_C(+2) | of O_C–P_C(+1). Brackets mark a point that the curve leaves out, as one charge's electrons are changing their state there or before it, and a dash one that wasn't obtained.", "points": ["-2.76 | -3.93 | 2.630 | –", "-2.14 | -3.05 | 1.494 | (2.094)", "-1.31 | -1.86 | 0.551 | (1.126)", "-0.56 | -0.79 | 0.116 | 0.585", "0.00 | 0.00 | 0.000 | 0.282", "0.25 | 0.36 | 0.028 | 0.171", "0.50 | 0.71 | 0.114 | 0.082", "0.75 | 1.07 | 0.265 | 0.022", "1.00 | 1.42 | 0.483 | 0.000", "1.65 | 2.34 | 1.358 | 0.174", "2.17 | 3.09 | 2.401 | 0.624", "2.72 | 3.86 | 3.733 | 1.413", "3.28 | 4.67 | (5.184) | 2.605"]}, "host_crystal": {"primitive_cell_Å": ["3.0779 0.0000 0.0000", "-1.5390 2.6655 0.0000", "0.0000 0.0000 10.0772"], "supercell_matrix": [[0, 4, 0], [2, -1, -1], [-5, -2, 0]], "nearest_image_Å": 12.3, "means_over_directions_in_r²SCAN": {"optical_permittivity": 6.64, "static_permittivity": 10.0, "mean_longitudinal_optical_phonon_meV": 121}, "masses_of_one_band_and_valley_in_HSE06": {"electron": {"density_of_states": 0.35, "harmonic_mean": 0.34}, "hole": {"density_of_states": 1.6, "harmonic_mean": 0.68}}}, "notes_on_the_results": {"notes_with_values_in_HSE06_unless_they_name_another_method": ["O_C–P_C(+2) is never the lowest charge (a negative U), by at least 0.17 eV: +3 and +1 are equal at 1.27 eV from the valence band's edge, though their lowest states and its own aren't all on one kind of site.", "This O_C–P_C(+1) lies 0.94 eV above the lowest that was found at that charge, which lies on the quasi-cubic site of C and the quasi-cubic site of C. The level between the two charges' lowest states, which needs a change of site, is at 1.10 eV from the valence band's edge.", "In the search for starts this pair at +2 lay above its separated parts at every Fermi level, so there it isn't bound, and would last only while they can't move.", "In HSE06, DD-r²SCAN, HISS and r²SCAN the level stops moving along the line before it reaches the conduction band. An excited state, which an extended curve may follow, or other motions could still take it there, so this doesn't show that electrons are captured slowly."]}, "run_times": ["HSE06 relaxation and search for lower electronic states in our DFT code, 4 runs (160 atoms): 29 to 38 s each on one H100.", "HSE06 in our DFT code: both charges' relaxations, the points of both curves, and the searches for lower electronic states (160 atoms): 225 s on one H100.", "HSE06 relaxation of the perfect supercell, and band edges in the primitive cell, in our DFT code (160 atoms): 17 s on one H200.", "HSE06 electron–phonon couplings with the band edges in our DFT code (160 atoms): 134 s on one H100.", "DD-r²SCAN in our DFT code: both charges' relaxations, the points of both curves, and the searches for lower electronic states (160 atoms): 282 s on one H100.", "DD-r²SCAN relaxation of the perfect supercell, and band edges in the primitive cell, in our DFT code (160 atoms): 22 s on one H200.", "HISS in our DFT code: both charges' relaxations, the points of both curves, and the searches for lower electronic states (160 atoms): 264 s on one H100.", "HISS relaxation of the perfect supercell, and band edges in the primitive cell, in our DFT code (160 atoms): 24 s on one H200.", "r²SCAN in our DFT code: both charges' relaxations, the points of both curves, and the searches for lower electronic states (160 atoms): 1,383 s on 32 vCPUs (AMD EPYC 9755).", "r²SCAN relaxation of the perfect supercell, and band edges in the primitive cell, in our DFT code (160 atoms): 27 s on 32 vCPUs (AMD EPYC)."]}